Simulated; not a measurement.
{"formula": "Cr2GeVS6", "space_group": "R3", "property": "band gap and magnetic moments under pressure", "method": {"name": "r²SCAN, from cells of slightly less and more volume with the shape and atoms relaxed, at 0 K", "program": "dft", "known_error": "In our tests of r²SCAN on nine mostly stiff crystals without moments, the gap's dE/d ln V was on average 1.0 eV from the measured one and its dE/dP 7 meV per GPa, though a soft crystal's error per GPa can be many times that, and those tests say nothing of a magnet's slopes."}, "notes": ["The remaining notes are on the crystal's structure and ground state.", "r²SCAN can choose the wrong magnetic order, or give one to a crystal that really has none."], "caution": "Some of these results are doubtful; see the notes after them.", "values": {"gap_slope_with_pressure_meV_per_GPa": 1.2, "gap_slope_with_log_volume_eV": -0.11, "least_direct_gap_slope_with_log_volume_eV": 0.27, "log_moment_slope_with_log_volume": 0.51, "hydrostatic_bulk_modulus_GPa": 95.1}, "structure": {"cell": {"a": 6.077, "c": 16.396}, "sites": [["Cr", "3a", 0, 0, 0], ["Cr", "3a", 0, 0, 0.5012], ["Ge", "3a", 0, 0, 0.1926], ["V", "3a", 0, 0, 0.6907], ["S", "9b", 0.0086, 0.6967, 0.0944], ["S", "9b", 0.0071, 0.3134, 0.5933]], "relaxed_in": "r²SCAN", "starting_structure": "a calculated one from the Alexandria database"}, "ground_state": {"method": "r²SCAN", "program": "dft", "energy_above_hull_meV_per_atom": 83, "band_gap_eV": 0.31, "magnetic_order": "antiferromagnetic"}, "notes_on_the_results": {"notes": ["With 1% less and more volume (steps of 0.01 in ln V), and the shape and atoms relaxed, in the same magnetic order, the pressure changes by +0.97 and −0.93 GPa, which is a bulk modulus of 95.1 GPa. Each 1% of volume changes a by 0.33% and c by 0.35%.", "The r²SCAN gap changes by +1 meV when squeezed and by −1 meV when stretched, so dE/d ln V is −0.11 eV and dE/dP is 1.2 meV per GPa.", "The least direct gap changes by −3 meV when squeezed and by +3 meV when stretched, so its dE/d ln V is 0.27 eV and its dE/dP is −2.8 meV per GPa.", "The integral of the spin density's size, which is 0.92 μB per atom, changes by −0.52% when squeezed and by +0.51% when stretched, so d ln m/d ln V is 0.51.", "A slope of under 1 eV in the volume is within the method's error, so even its sign is unsure.", "The remaining notes are on the crystal's structure and ground state.", "In its magnetic order, a distortion strains the crystal by up to 0.5% and shifts atoms by up to 0.02 Å, which is averaged out in the structure that is given.", "Without a U, the gap in r²SCAN of a compound with moments on an open d shell can be several times too narrow."]}, "run_times": {"this_property": ["r²SCAN relaxation in a fixed cell, 9 runs (20 atoms, 108 k-points, spin-polarised): from 32 s (1 step) to 2.2 min (4 steps) on 16 vCPUs, summing to 8.3 min.", "r²SCAN single point with band energies, 3 runs (20 atoms, 108 k-points, bands at 68 k-points, spin-polarised): 56 to 61 s each on 16 vCPUs, summing to 2.9 min.", "Together these used 3.0 vCPU-hours."]}}